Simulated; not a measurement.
{"formula": "Pr2Tl", "space_group": "Pmmn", "property": "surface energy and work function", "of": {"face": "(0 1 0)", "termination": "Pr, with Pr2Tl2 at 1.62 Å beneath it as cut"}, "method": {"name": "r²SCAN on a slab", "program": "our DFT code", "known_error": "In our r²SCAN tests on four faces of Fe and Ni, work functions were 0.25 to 1.0 eV too low, and Fe's mean surface energy matched measurement; other magnets' are untested."}, "notes": ["The slab was started in the crystal's magnetic order, and no other was tried at the face.", "The surface stress is rough: in our test on one face of a metal, it went from 0.8 to 1.9 N/m with the mesh and the thickness.", "The moments are sizes, for each element's outermost atoms, however deep those lie. Each is within a sphere whose radius is about 0.4 of its atom's shortest bond, so a change in that bond at the face changes the value by that alone.", "The cut breaks 18.3 Pr–Tl (3.50 to 3.86 Å) and 14.6 Pr–Pr (3.64 to 3.76 Å) bonds per nm², for the two new faces together.", "The slab is bare and stoichiometric. A learned potential (PET-OMat) chose its cut and starting positions, from which r²SCAN relaxed it. A reconstruction may have been missed, and no other thickness was tried.", "The values leave out spin–orbit coupling.", "The remaining notes are on the crystal's structure and ground state.", "Pr is calculated as trivalent, with its 4f electrons held in the core, so their moment and levels are left out. Its PAW file is pslibrary's, regenerated with an added f projector that was set by agreement with VASP.", "The ground state's values with spin–orbit coupling are our DFT code's without it, plus the changes that VASP finds in r²SCAN, since our DFT code can't add it with our PAW files that hold 4f electrons in the core.", "r²SCAN can give a metal moments that are too large, or that the real one lacks, and can choose the wrong order."], "structure": {"origin_choice": 2, "cell": {"a": 5.666, "b": 6.994, "c": 9.656}, "sites": [["Pr", "2a", 0.25, 0.25, 0.0733], ["Pr", "2b", 0.25, 0.75, 0.4009], ["Pr", "4e", 0.25, 0.5176, 0.736], ["Tl", "2a", 0.25, 0.25, 0.4157], ["Tl", "2b", 0.25, 0.75, 0.0739]], "relaxed_in": "r²SCAN", "starting_structure": "a calculated one from the Materials Project", "slab": {"atoms": 48, "thickness_A": 14.0, "surface_cell": {"a": 5.67, "b": 19.31, "gamma": 90.0}}}, "values": {"surface_energy_J_per_m2": 0.94, "work_function_eV": 2.64, "tensile_surface_stress_averaged_over_directions_N_per_m": 0.8, "outer_atoms_move_out_from_slab_middle_A": {"Pr": -0.09}, "moment_within_spheres_of_topmost_atoms_μB": {"Pr": 0.44}, "their_moment_within_spheres_in_the_crystal_μB": {"Pr": 0.33}}, "ground_state": {"method": "r²SCAN", "program": "our DFT code", "energy_above_hull_meV_per_atom": 0, "magnetic_order_without_4f_moments": "ferromagnetic"}, "notes_on_the_results": {"notes": ["The remaining notes are on the crystal's structure and ground state.", "The crystal's relaxation began in space group P6_3/mmc with 6 atoms in the primitive cell, and didn't keep that symmetry."]}, "run_times": {"this_property": ["The learned potential PET-OMat, first guess at the structure, which DFT may not use (24 atoms): 11 s on 4 vCPUs (AMD EPYC).", "The learned potential PET-OMat, screening and relaxations of candidate slabs, 3 runs (at most 96 atoms): from 1.7 min (1 face) to 6.2 min (14 faces) on 16 vCPUs (AMD EPYC), summing to 9.6 min.", "Our DFT code, r²SCAN relaxation in a fixed cell, 5 runs (spin-polarised, cell with vacuum): from 94 s (24 atoms, 42 k-points, 6 steps) to 6.2 min (48 atoms, 24 k-points, 5 steps) on 16 vCPUs (AMD EPYC), summing to 19 min.", "Our DFT code, r²SCAN single point, 9 runs (spin-polarised): from 1.8 min (24 atoms, 320 k-points) to 4.4 min (48 atoms, 40 k-points, cell with vacuum) on 16 vCPUs (AMD EPYC), summing to 22 min.", "Together these used 13 vCPU-hours.", "These runs were for 5 cuts of its faces together."]}}